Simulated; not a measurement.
{"film": "Ir", "face": "Ir(111)", "precursor": "Ir(MeCp)(cod)", "co_reactants": ["CH3CH2OH"], "abbreviations": {"MeCpH": "1-methylcyclopentadiene, C6H8", "MeCp": "methylcyclopentadienyl, C6H7", "cod": "1,5-cyclooctadiene, C8H12"}, "about": "A calculated cycle of thermal atomic layer deposition (ALD), in growth on one face of the film itself, so it says nothing of nucleation on another material. Its values are calculated, and use a measurement only where they say so. The precursor and the process may never have been tried, and volatility wasn't calculated. * marks an adsorbed species, (g) a gas and (s) a solid. Formulas show which atoms are joined, and no multiple bonds.", "caveat": "In rev-vdW-DF2's tests of this slab with Cl, CO and an adatom, a finer k-mesh than the energies' moved an energy of adsorption by up to 0.02 eV (1.0%), a wider cell (where the site was the same) by 0.05 eV (2.3%), and more held layers by 0.06 eV (2.9%), where the percentages are of those energies' mean size.", "series": ["Thermal ALD on Ir(111) with CH3CH2OH, in which the metal's precursor changes", "Thermal ALD on Ir(111) from Ir(MeCp)(cod), in which the co-reactant changes", "Thermal ALD from Ir(MeCp)(cod) and CH3CH2OH, in which the film or its face changes"], "conditions": "Ir(MeCp)(cod) at 10 Pa for 2 s, then CH3CH2OH at 100 Pa for 10 s, each followed by 5 s in vacuum.", "method": {"slab": "The slab was cut from the crystal at rev-vdW-DF2's lattice (a = 3.859 Å), and is 11.1 Å thick, with its lowest 67% of atoms held.", "dft": "Plane-wave PAW DFT in our DFT code. Each adsorbed fragment and each step was calculated alone on a slab about 11 to 14 Å wide. Learned potentials proposed poses and paths, and rev-vdW-DF2 gave the structures and the adsorbates' harmonic vibrations. r²SCAN+rVV10, optB88-vdW and RPBE are single points on those. optB88-vdW is close kin to rev-vdW-DF2, so their agreement shows little. RPBE has no dispersion, and can leave a molecule unbound on those structures, which acts as a false barrier to its landing, so its kinetics means little for bulky precursors.", "network": "The steps were listed by rule: the loss of each ligand, the scissions of small fragments, chosen transfers of H and of ligands, and the ways to volatile products. A step outside that list may be faster. A metal complex or silane that any of our cycles doses is taken only in the pose in which it lands, even where a step makes it on the face. Some have a form that is lower by 0.2 to about 2 eV, so such a step can be far too slow. A larger ligand breaks down only by the one or two routes that a rough search with the learned potential PET-MAD found easiest, and takes H in one order. That choice matters: for one Ru precursor, adding other cycles' carbon fragments cut the growth 7 to 600 times, and the precursor's own deposition thousands of times.", "rates": "Harmonic transition-state theory, on the adsorbates' own modes less a saddle's lowest, with those under 50 cm⁻¹ raised to that, and ideal gases with their full entropy. There's no tunnelling, and equivalent paths count once. Diffusion and a molecule's landing in its adsorbed state are assumed to have no barrier. An atom joins or leaves a solid, with no barrier, as a bare adatom. On a flat face a lone one usually lies well above the solid, so the last ligand may leave more easily at a real step or island. A metal atom can also do so with one of the face's O, as at a kink, and in a further run with one halogen. Either can give etching, which may or may not be real. Where DFT's layers of a compound film's own elements, or of Al or Zn, gather into islands, atoms also pass straight between those and the solids, which can speed etching as well as growth, though a step's values are a lone adatom's. Other atoms first have to leave theirs.", "simulation": "Our own mean-field rate equations, with 15 sites a nm² and nothing fitted to measurements, ran from the clean face for up to 100 cycles. Residues can go on building up for thousands, so even a growth that isn't marked as still changing may later fall, or stop. By-products never return, one with a metal, Si or B but no C or H leaves no faster than its vapour pressure in that functional allows (where it isn't also a reactant, and the calculated solids and 100 Pa of O2 can make it up; RPBE's is often many powers of ten above the others', and can give false etching), and the face keeps its structure. In a cycle, residues stay on top and block the face, and a solid that their chemical potentials favour is only noted. The precursor was also run by itself, on the steps that all its cycles on this face share, and once more with its metal's carbides, nitrides, oxides and phosphides free to grow and one atomic layer of the film within reach. Any carbon of its own can also become graphite, with no barrier, in a third such run, and in no other. In those three its own O, and its N except on a nitride, are crowded as its other fragments are. No other solid has a surface of its own, so the model can miss the growth of an oxide that ends a real window. The cycles ended sooner only where they repeated exactly, or were very slow to integrate. Any others are marked as still changing if their deposit varied by over 5% plus 0.005 atoms a nm² in the last 30, unless they swing. A swing's mean can depend on the time steps. Bare foreign adatoms that are under 1e-20 a site name no solid, unless the face also holds islands of them, or bare carbon chains.", "crowding": "A fragment's binding weakens as in DFT's layers of it, or of one with the same two or more atoms other than H, and steeply beyond the densest, which a small cell can make too sharp for a large ligand. Any other, and NH3, is raised by the layer's spreading pressure times its van der Waals footprint, and if it's volatile by at most its binding. Any attraction in DFT's layers is left out, unless single atoms gather into islands. A gas with a calculated vapour pressure counts as volatile above 1e-4 Pa, a sharp switch that can itself start or stop the growth. Only this cycle's own layers lend their curves, so another cycle on this face may crowd the same fragment differently. A molecule that may lie on top of the layer takes almost no room, so one that evaporates slowly can pile up past a layer. A metal complex's saddle is raised as its reactants are, and any other by the mean of its two sides. There are no hydrogen bonds between unlike species, so NH3 and H2O are hindered too much. In 5678 of our rev-vdW-DF2 calculations of a fragment or a saddle in a layer of another, made after this rule was chosen, the mean rise was 0.52 eV, and 0.80 eV by this rule, whose mean error was 0.50 eV (77% of the rises' mean size). 40% of those layers were of O, CO, Cl or F, and 75% on pure metals. A full layer can jam, since a step's products need their whole size in it, which can give a false lack of growth. Growth can be very sensitive to those sizes: making one residue 7% smaller cut one cycle's a hundredfold, and giving fragments that differ only in H their own sizes, in place of one, moved some onsets by over 200 K, in several functionals alike. The model also assumes that H crowds only H, that bare metal atoms crowd only each other, that a co-reactant's own O, N, halogen, Si, B, Al or Zn species crowd only each other (but for O beside a halide or oxide precursor), and that all the rest crowd each other. In DFT's layers those groups do crowd each other. The assumption stands in for a real layer's defects and for reactions on top of it, so the groups' amounts can add up to more than a real face holds. One further run has a single group. Where a layer was calculated in two cells, and its lone fragment binds more strongly in the wider one than in the narrower, that gain counts as part of the crowding here, also for the fragments that take its curve, and so isn't in the printed steps."}, "checks_against_measurements": ["This model missed our pass mark against published processes (70% of each outcome right, and temperatures within 50 K, better than guessing their median and 75% in order). So did an earlier version, whose cases guided its changes. It ran at its own doses, on flat faces, and is fitted to no case, but wasn't built blind to any. Growth counted, self-limited or not, at any temperature that the paper tried, unless one foreign solid stayed favoured. The figures are rev-vdW-DF2's. Its new cases are too few for a pass. Of 6 processes that grew the metal, it grew it in 3, but all of those are just old cases with one more dose. In 6 that grew an oxide or a nitride, it grew no metal, but nothing else either. For 7 precursors, its temperatures of decomposition were a mean 219 K from the published ones (42% of the absolute temperature; +162 K with its sign), or 120 K (23%; +40 K) if their carbon can become graphite, against 85 K for guessing their median. Many of the published ones are only upper bounds, and one is disputed. On the old cases, which are no test of the changes, it grew the metal in 19 of the 24 that did (RPBE in 4, and rev-vdW-DF2 in 2 if every adsorbate crowds every other), and wrongly in 3 of the 11 that didn't. It was off by 78 K (16%; +58 K) in 18 lowest reported temperatures of growth, against 47 K for guessing, and by 267 K (50%; +255 K) in 8 of decomposition, or 126 K (24%; +37 K) with graphite, against 86 K. Temperatures outside 50 to 650 °C count as those ends, and without graphite 9 of the 15 precursors didn't decompose below 650 °C. Most of the processes that grew the metal burn the ligands of Ru, Rh or Ir, and none confirms the model's growth from a chloride, or of a silicide or an aluminide.", "Against the tabulated enthalpies of 26 whole reactions of 12 precursors (halides, carbonyls and RuO₄), for each molecule of precursor, the mean absolute error was 1.57 eV (47% of the mean size) in rev-vdW-DF2, 1.59 (47%) in r²SCAN+rVV10, 1.94 (57%) in optB88-vdW and 1.76 (52%) in RPBE. Every one was too far uphill in every method, so the methods' spread doesn't show this error. VASP repeated three of them in all but RPBE, and was a further 0.05 to 0.36 eV uphill (2% to 13% of the error). In rev-vdW-DF2, 93 differences between them of over 0.3 eV (5.1 on average) were 15% off, and 95% had the right sign. So rev-vdW-DF2 missed our pass mark (0.5 eV and 15%). For 3 that burn two precursors' ligands, the mean absolute error was 5.53 eV (8.9% of the mean size) in rev-vdW-DF2, 4.46 (7.1%) in r²SCAN+rVV10, 5.67 (9.1%) in optB88-vdW and 4.88 (7.8%) in RPBE. So rev-vdW-DF2 missed our pass mark (the same).", "Against 15 barriers of small molecules on Ru, Rh, Ir and NiAl, derived from measurements (three are those of functionals that match molecular beams, one of them RPBE), the mean absolute error was 0.41 eV (46% of the mean size) in rev-vdW-DF2, 0.50 (55%) in r²SCAN+rVV10, 0.35 (39%) in optB88-vdW and 0.16 (18%) in RPBE. On average rev-vdW-DF2 put the 7 from the gas 0.56 eV (77%) too low, the 5 splittings on the surface 0.29 eV (31%) too low and the 3 recombinations 0.28 eV (22%) too high. In rev-vdW-DF2, 29 differences between them of over 0.2 eV (0.87 on average) were 58% off, and 86% had the right sign. So rev-vdW-DF2 missed our pass mark (0.2 eV and 25%, with differences under 50% off and 85% right in sign). RPBE met it. Trends between faces are barely tested. No measured case had a halogen, a precursor or a large ligand, or was on Mo or a silicide.", "Against 9 binding energies of H, O and small molecules on Ru, Rh and Ir, derived from measurements, the mean absolute error was 0.33 eV (29% of the mean size) in rev-vdW-DF2, 0.49 (43%) in r²SCAN+rVV10, 0.33 (29%) in optB88-vdW and 0.29 (25%) in RPBE. In rev-vdW-DF2, all of them were too strong. RPBE's error is mostly that of NH₃ and two alkanes, which it binds too weakly or not at all. In rev-vdW-DF2, 7 differences between them of over 0.2 eV (0.61 on average) were 25% off, and 100% had the right sign. So rev-vdW-DF2 missed our pass mark (0.2 eV and 25%, with differences under 50% off and 85% right in sign). Trends between faces are barely tested. No measured case had a halogen, a precursor or a large ligand, or was on Mo or a compound."], "this_network": {"fragments": 97, "steps": {"with a saddle": 127, "with no saddle on their lowest proposed path": 1, "with an estimated top": 3}, "layers": 12}, "how_steps_are_given": "Each functional's list is the reaction energy and the barrier (electronic, in eV), and log10 of the rate constant per second at 200, 300 and 400 °C. All are for the bare face, and count from reactants that lie apart, so crowding changes them. A rate is the constant times each reactant's coverage, and a landing's is for one site at its dose's pressure. The bonds and the prefactor are rev-vdW-DF2's, and the prefactor goes with the electronic barrier at 300 °C. The lists of fastest steps rank only scissions, chosen transfers and desorption, and not additions or most other reverse steps, which may be faster.", "cycle": {"simulation": "rev-vdW-DF2's at 400 °C", "outcome": "no growth of Ir, with solid C favoured", "route": "A closed route for one unit of film, which doesn't run at any useful rate. It's pieced together from the commonest steps in any of that simulation's cycles, with a preference for taking up a co-reactant and for ordinary by-products.", "net": {"reaction": "Ir(MeCp)(cod)(g) + 9/2 CH3CH2OH(g) → Ir(s) + 9/2 CH3CHO(g) + 7 C2H4(g)", "electronic energy, and free energy at 200, 300 and 400 °C with each gas at 1 bar, in eV": {"rev-vdW-DF2": [5.66, -0.32, -1.39, -2.46], "r²SCAN+rVV10": [6.35, 0.38, -0.7, -1.77], "optB88-vdW": [5.21, -0.77, -1.84, -2.91], "RPBE": [3.61, -2.37, -3.44, -4.51]}, "agreement": "The functionals agree on the sign at 300 °C, where they differ by up to 2.74 eV, or 149% of its mean size.", "by_other_methods": {"about": "Enthalpy at 298 K, partly from measurement. The gases and the solid's free atoms are in each method, in Gaussians, with rev-vdW-DF2's vibrations. The atoms condense by their elements' measured enthalpies of sublimation (CRC Handbook, 2000), and a compound forms from its elements in rev-vdW-DF2. It has no spin–orbit coupling, whose lowering of a heavy atom would put deposition further downhill. No rate or simulation uses it. Against the tabulated enthalpies of 12 reductions of gaseous halides and oxides by H₂, the mean absolute error was 0.46 eV (20% of the mean size) in ωB97M-V, 0.55 (23%) in ωB97M(2) and 0.35 (15%) in CCSD(T). So ωB97M-V missed our pass mark (0.5 eV and 15%). On the 26 reactions by which the slabs' methods were checked, the mean absolute error was 0.72 eV (21% of the mean size) in ωB97M-V, 0.85 (25%) in ωB97M(2) and 0.32 (9.4%) in CCSD(T). On the 3 that burn ligands, the mean absolute error was 1.68 eV (2.7% of the mean size) in ωB97M-V, 1.68 (2.7%) in ωB97M(2) and 0.32 (2.1%) in CCSD(T) (on the 1 that gave a value). No scored case had Rh or Ir.", "enthalpy_at_25_°C_eV": {"CCSD(T)": 5.41, "ωB97M-V": 5.28, "ωB97M(2)": 6.22}}}, "doses": [{"dose": "Ir(MeCp)(cod)", "sum": "Ir(MeCp)(cod)(g) + 9 H* → Ir(s) + 7 C2H4(g)", "steps": [{"step": "Ir(MeCp)(cod)(g) → Ir(MeCp)(cod)*", "rev-vdW-DF2": [-1.29, 0.0, 3.6, 3.6, 3.5], "r²SCAN+rVV10": [-1.65, 0.0, 3.6, 3.6, 3.5], "optB88-vdW": [-1.37, 0.0, 3.6, 3.6, 3.5], "RPBE": [0.44, 0.44, -6.0, -5.1, -4.5]}, {"step": "Ir(MeCp)(cod)* → Ir(cyclo[CCH2CH2CHCHCH2CH2CH])(MeCp)* + H*", "note": "Its lowest proposed path had no saddle. Any further barrier is the height of a pose on that path over the lowest one.", "rev-vdW-DF2": [-2.64, 10.0, 10.4, 10.7], "r²SCAN+rVV10": [-3.0, 0.13, 12.0, 12.0, 12.1], "optB88-vdW": [-2.48, 0.55, 7.5, 8.3, 8.9], "RPBE": [-1.18, 1.57, -3.4, -0.6, 1.3], "log10_prefactor": 13.1}, {"step": "Ir(cyclo[CCH2CH2CHCHCH2CH2CH])(MeCp)* → Ir(MeCp)* + cyclo[CCH2CH2CHCHCH2CH2CH]*", "note": "Its top isn't a converged saddle, but is held where a learned potential's was.", "rev-vdW-DF2": [0.08, 1.78, -4.5, -1.2, 1.1], "r²SCAN+rVV10": [0.06, 1.84, -5.1, -1.7, 0.7], "optB88-vdW": [0.09, 1.72, -3.8, -0.7, 1.6], "RPBE": [-0.41, 1.53, -1.9, 0.9, 2.9], "log10_prefactor": 14.4}, {"step": "cyclo[CCH2CH2CHCHCH2CH2CH]* → cyclo[CCH2CH2CHCCH2CH2CH]* + H*", "rev-vdW-DF2": [-0.47, 0.14, 12.6, 12.7, 12.7], "r²SCAN+rVV10": [-0.57, 0.07, 13.0, 13.1, 13.1], "optB88-vdW": [-0.37, 0.25, 11.4, 11.7, 11.8], "RPBE": [-0.28, 0.3, 10.9, 11.2, 11.5], "bonds_at_the_saddle": "C–H 1.40 Å", "log10_prefactor": 13.9}, {"step": "cyclo[CCH2CH2CHCCH2CH2CH]* → cyclo[CCH2CH2CHCCHCH2CH]* + H*", "rev-vdW-DF2": [-0.38, 0.32, 10.5, 11.0, 11.3], "r²SCAN+rVV10": [-0.43, 0.3, 10.7, 11.1, 11.4], "optB88-vdW": [-0.33, 0.41, 9.6, 10.2, 10.7], "RPBE": [-0.3, 0.4, 9.7, 10.3, 10.7], "bonds_at_the_saddle": "C–H 1.51 Å", "log10_prefactor": 13.8}, {"step": "cyclo[CCH2CH2CHCCHCH2CH]* → cyclo[CCCH2CH2CCHCH2CH]* + H*", "rev-vdW-DF2": [-0.29, 0.32, 10.6, 11.1, 11.4], "r²SCAN+rVV10": [-0.42, 0.21, 11.7, 12.0, 12.2], "optB88-vdW": [-0.24, 0.41, 9.7, 10.3, 10.8], "RPBE": [-0.27, 0.36, 10.2, 10.8, 11.2], "bonds_at_the_saddle": "C–H 1.46 Å", "log10_prefactor": 13.9}, {"step": "cyclo[CCCH2CH2CCHCH2CH]* → cyclo[CCCH2CH2CCCH2CH]* + H*", "rev-vdW-DF2": [-0.07, 0.69, 6.9, 8.0, 8.8], "r²SCAN+rVV10": [-0.18, 0.62, 7.6, 8.6, 9.3], "optB88-vdW": [-0.02, 0.77, 6.0, 7.3, 8.2], "RPBE": [-0.04, 0.74, 6.3, 7.5, 8.4], "bonds_at_the_saddle": "C–H 1.39 Å", "log10_prefactor": 14.0}, {"step": "cyclo[CCCH2CH2CCCH2CH]* → CCH2CH2CCCH2CHC*", "rev-vdW-DF2": [-0.8, 1.03, 2.8, 4.6, 5.9], "r²SCAN+rVV10": [-0.93, 1.01, 2.9, 4.7, 6.0], "optB88-vdW": [-0.78, 1.07, 2.3, 4.3, 5.6], "RPBE": [-0.93, 1.03, 2.8, 4.6, 5.9], "bonds_at_the_saddle": "C–C 1.93 Å", "log10_prefactor": 13.6}, {"step": "CCH2CH2CCCH2CHC* → CCH2CH2CCCHCHC* + H*", "rev-vdW-DF2": [0.07, 1.09, 3.6, 5.4, 6.6], "r²SCAN+rVV10": [0.11, 1.2, 2.4, 4.3, 5.7], "optB88-vdW": [0.02, 1.11, 3.4, 5.1, 6.4], "RPBE": [0.02, 1.12, 3.2, 5.0, 6.3], "bonds_at_the_saddle": "C–H 1.46 Å", "log10_prefactor": 14.9}, {"step": "CCH2CH2CCCHCHC* → CCH2CH2C* + CCHCHC*", "rev-vdW-DF2": [-0.35, 1.54, -2.4, 0.3, 2.3], "r²SCAN+rVV10": [-0.51, 1.61, -3.2, -0.3, 1.7], "optB88-vdW": [-0.17, 1.6, -3.1, -0.3, 1.8], "RPBE": [-0.23, 1.59, -3.0, -0.1, 1.9], "bonds_at_the_saddle": "C–C 1.94 Å", "log10_prefactor": 13.9}, {"step": "Ir(MeCp)* → Ir(cyclo[C(CH2)CHCHCHCH])* + H*", "rev-vdW-DF2": [0.12, 0.96, 3.4, 4.9, 6.0], "r²SCAN+rVV10": [0.01, 1.03, 2.7, 4.4, 5.5], "optB88-vdW": [0.18, 0.98, 3.2, 4.8, 5.9], "RPBE": [0.49, 1.1, 1.9, 3.7, 5.0], "bonds_at_the_saddle": "C–H 1.94 Å", "log10_prefactor": 13.4}, {"step": "Ir(cyclo[C(CH2)CHCHCHCH])* → Ir* + cyclo[C(CH2)CHCHCHCH]*", "rev-vdW-DF2": [0.07, 1.01, 1.9, 3.5, 4.7], "r²SCAN+rVV10": [0.05, 1.06, 1.4, 3.1, 4.4], "optB88-vdW": [0.14, 1.14, 0.5, 2.4, 3.8], "RPBE": [0.63, 1.66, -5.0, -2.1, -0.1], "bonds_at_the_saddle": "Ir–C 2.20 Å", "log10_prefactor": 12.5}, {"step": "cyclo[C(CH2)CHCHCHCH]* → cyclo[C(CH)CHCHCHCH]* + H*", "rev-vdW-DF2": [0.59, 1.1, 2.6, 4.4, 5.7], "r²SCAN+rVV10": [0.54, 1.11, 2.6, 4.4, 5.7], "optB88-vdW": [0.68, 1.21, 1.4, 3.4, 4.9], "RPBE": [0.67, 1.19, 1.7, 3.7, 5.1], "bonds_at_the_saddle": "C–H 1.51 Å", "log10_prefactor": 14.1}, {"step": "cyclo[C(CH)CHCHCHCH]* → cyclo[C(C)CHCHCHCH]* + H*", "rev-vdW-DF2": [0.02, 0.63, 7.7, 8.7, 9.4], "r²SCAN+rVV10": [-0.04, 0.61, 8.0, 8.9, 9.6], "optB88-vdW": [0.08, 0.71, 6.9, 8.0, 8.8], "RPBE": [0.07, 0.69, 7.1, 8.2, 9.0], "bonds_at_the_saddle": "C–H 1.49 Å", "log10_prefactor": 14.3}, {"step": "cyclo[C(C)CHCHCHCH]* → cyclo[C(C)CCHCHCH]* + H*", "rev-vdW-DF2": [0.34, 0.98, 4.6, 6.3, 7.4], "r²SCAN+rVV10": [0.34, 1.02, 4.2, 5.9, 7.1], "optB88-vdW": [0.28, 0.96, 4.9, 6.5, 7.6], "RPBE": [0.17, 0.84, 6.1, 7.5, 8.5], "bonds_at_the_saddle": "C–H 1.47 Å", "log10_prefactor": 14.9}, {"step": "cyclo[C(C)CCHCHCH]* → CCHCHCHCC*", "rev-vdW-DF2": [-0.29, 0.95, 4.1, 5.8, 7.0], "r²SCAN+rVV10": [-0.3, 1.03, 3.2, 5.1, 6.4], "optB88-vdW": [-0.37, 0.93, 4.3, 6.0, 7.2], "RPBE": [-0.51, 0.8, 5.7, 7.1, 8.2], "bonds_at_the_saddle": "C–C 1.96 Å", "log10_prefactor": 14.2}, {"step": "CCHCHCHCC* → CCHCHCHC* + C*", "rev-vdW-DF2": [-0.56, 0.9, 4.0, 5.6, 6.7], "r²SCAN+rVV10": [-0.75, 0.92, 3.8, 5.4, 6.6], "optB88-vdW": [-0.4, 1.0, 3.0, 4.8, 6.0], "RPBE": [-0.23, 1.04, 2.5, 4.4, 5.7], "bonds_at_the_saddle": "C–C 1.92 Å", "log10_prefactor": 13.5}, {"step": "CCHCHCHC* → CHCHCHC* + C*", "rev-vdW-DF2": [0.59, 1.66, -4.9, -1.9, 0.2], "r²SCAN+rVV10": [0.45, 1.64, -4.8, -1.8, 0.3], "optB88-vdW": [0.71, 1.67, -5.1, -2.1, 0.1], "RPBE": [0.73, 1.72, -5.6, -2.5, -0.3], "bonds_at_the_saddle": "C–C 2.58 Å", "log10_prefactor": 12.6}, {"step": "CCH2CH2C* → CCH2CHC* + H*", "rev-vdW-DF2": [0.28, 0.99, 3.7, 5.4, 6.5], "r²SCAN+rVV10": [0.16, 0.93, 4.4, 5.9, 6.9], "optB88-vdW": [0.35, 1.08, 2.8, 4.6, 5.9], "RPBE": [0.43, 1.15, 2.1, 4.0, 5.3], "bonds_at_the_saddle": "C–H 1.63 Å", "log10_prefactor": 14.1}, {"step": "CCH2CHC* → CCHCHC* + H*", "rev-vdW-DF2": [-0.14, 0.8, 5.8, 7.1, 8.0], "r²SCAN+rVV10": [-0.23, 0.75, 6.4, 7.6, 8.4], "optB88-vdW": [-0.08, 0.9, 4.8, 6.2, 7.3], "RPBE": [-0.02, 0.93, 4.5, 6.0, 7.0], "bonds_at_the_saddle": "C–H 1.47 Å", "log10_prefactor": 14.1}, {"step": "CHCHCHC* → CCHCHC* + H*", "rev-vdW-DF2": [-0.28, 0.32, 11.0, 11.4, 11.7], "r²SCAN+rVV10": [-0.36, 0.27, 11.6, 11.9, 12.1], "optB88-vdW": [-0.21, 0.43, 9.9, 10.5, 11.0], "RPBE": [-0.22, 0.39, 10.3, 10.8, 11.2], "bonds_at_the_saddle": "C–H 1.46 Å", "log10_prefactor": 14.3}, {"step": "CCHCHC* → CHCHC* + C*", "times": "3", "rev-vdW-DF2": [0.53, 1.65, -3.9, -0.9, 1.2], "r²SCAN+rVV10": [0.42, 1.69, -4.3, -1.3, 0.9], "optB88-vdW": [0.54, 1.65, -4.0, -0.9, 1.2], "RPBE": [0.57, 1.69, -4.3, -1.2, 0.9], "bonds_at_the_saddle": "C–C 2.13 Å", "log10_prefactor": 13.6}, {"step": "CHCHC* → CHC* + CH*", "times": "3", "rev-vdW-DF2": [0.0, 1.27, 0.6, 2.9, 4.5], "r²SCAN+rVV10": [-0.08, 1.32, 0.2, 2.5, 4.1], "optB88-vdW": [0.05, 1.3, 0.4, 2.7, 4.3], "RPBE": [0.01, 1.29, 0.5, 2.8, 4.4], "bonds_at_the_saddle": "C–C 2.00 Å", "log10_prefactor": 14.1}, {"step": "CHC* + H* → CH2C*", "times": "3", "rev-vdW-DF2": [-0.66, 0.78, 5.0, 6.4, 7.3], "r²SCAN+rVV10": [-0.58, 0.89, 3.8, 5.4, 6.5], "optB88-vdW": [-0.72, 0.78, 4.9, 6.3, 7.3], "RPBE": [-0.75, 0.8, 4.7, 6.1, 7.1], "bonds_at_the_saddle": "C–H 1.60 Å", "log10_prefactor": 13.2}, {"step": "CH2C* + H* → CH2CH*", "times": "3", "rev-vdW-DF2": [0.45, 0.62, 6.2, 7.3, 8.1], "r²SCAN+rVV10": [0.6, 0.64, 5.5, 6.8, 7.7], "optB88-vdW": [0.39, 0.65, 6.0, 7.1, 8.0], "RPBE": [0.42, 0.62, 6.3, 7.4, 8.2], "bonds_at_the_saddle": "C–H 1.39 Å", "log10_prefactor": 12.8}, {"step": "C* + H* → CH*", "times": "5", "rev-vdW-DF2": [-0.47, 0.63, 6.5, 7.6, 8.4], "r²SCAN+rVV10": [-0.37, 0.68, 6.0, 7.2, 8.1], "optB88-vdW": [-0.5, 0.66, 6.2, 7.3, 8.2], "RPBE": [-0.54, 0.62, 6.6, 7.7, 8.5], "bonds_at_the_saddle": "C–H 1.53 Å", "log10_prefactor": 13.2}, {"step": "2 CH* → C2H2*", "times": "4", "rev-vdW-DF2": [0.63, 1.26, -0.6, 1.8, 3.5], "r²SCAN+rVV10": [0.71, 1.31, -1.2, 1.3, 3.0], "optB88-vdW": [0.56, 1.23, -0.3, 2.0, 3.6], "RPBE": [0.58, 1.23, -0.3, 2.0, 3.6], "bonds_at_the_saddle": "C–C 2.33 Å", "log10_prefactor": 12.9}, {"step": "C2H2* + H* → CH2CH*", "times": "4", "rev-vdW-DF2": [0.35, 0.67, 5.7, 6.9, 7.8], "r²SCAN+rVV10": [0.48, 0.69, 5.4, 6.7, 7.6], "optB88-vdW": [0.29, 0.71, 5.3, 6.6, 7.5], "RPBE": [0.29, 0.67, 5.7, 6.9, 7.8], "bonds_at_the_saddle": "C–H 1.37 Å", "log10_prefactor": 12.8}, {"step": "CH2CH* + H* → C2H4*", "times": "7", "rev-vdW-DF2": [0.17, 0.45, 8.0, 8.8, 9.4], "r²SCAN+rVV10": [0.25, 0.45, 8.0, 8.8, 9.4], "optB88-vdW": [0.08, 0.48, 7.6, 8.5, 9.2], "RPBE": [0.06, 0.45, 8.0, 8.8, 9.4], "bonds_at_the_saddle": "C–H 1.48 Å", "log10_prefactor": 12.7}, {"step": "C2H4* → C2H4(g)", "times": "7", "rev-vdW-DF2": [1.39, 1.39, 2.7, 5.1, 6.8], "r²SCAN+rVV10": [1.6, 1.6, 0.4, 3.2, 5.2], "optB88-vdW": [1.35, 1.35, 3.1, 5.5, 7.1], "RPBE": [0.61, 0.61, 11.0, 12.0, 12.7], "log10_prefactor": 17.3}, {"step": "Ir* → Ir(s)", "reaction_energy_eV": {"rev-vdW-DF2": -1.83, "r²SCAN+rVV10": -1.93, "optB88-vdW": -1.73, "RPBE": -1.72}}]}, {"dose": "CH3CH2OH", "sum": "9/2 CH3CH2OH(g) → 9/2 CH3CHO(g) + 9 H*", "steps": [{"step": "CH3CH2OH(g) → CH3CH2OH*", "times": "9/2", "rev-vdW-DF2": [-0.79, 0.0, 5.1, 5.0, 5.0], "r²SCAN+rVV10": [-1.0, 0.0, 5.1, 5.0, 5.0], "optB88-vdW": [-0.83, 0.0, 5.1, 5.0, 5.0], "RPBE": [0.04, 0.04, 0.5, 0.8, 1.0]}, {"step": "CH3CH2OH* → CH3CH2O* + H*", "times": "9/2", "rev-vdW-DF2": [0.1, 0.71, 7.0, 7.9, 8.6], "r²SCAN+rVV10": [0.02, 0.77, 6.2, 7.3, 8.1], "optB88-vdW": [0.11, 0.75, 6.5, 7.6, 8.3], "RPBE": [0.3, 0.74, 6.6, 7.6, 8.4], "bonds_at_the_saddle": "O–H 1.45 Å", "log10_prefactor": 14.1}, {"step": "CH3CH2O* → CH3CHO* + H*", "times": "9/2", "rev-vdW-DF2": [-0.36, 0.19, 12.5, 12.6, 12.6], "r²SCAN+rVV10": [-0.42, 0.19, 12.4, 12.5, 12.6], "optB88-vdW": [-0.29, 0.23, 12.0, 12.2, 12.3], "RPBE": [-0.2, 0.09, 13.0, 13.1, 13.1], "bonds_at_the_saddle": "C–H 1.52 Å", "log10_prefactor": 14.2}, {"step": "CH3CHO* → CH3CHO(g)", "times": "9/2", "rev-vdW-DF2": [0.92, 0.92, 9.1, 10.7, 11.7], "r²SCAN+rVV10": [1.19, 1.19, 6.3, 8.3, 9.7], "optB88-vdW": [0.9, 0.9, 9.3, 10.8, 11.9], "RPBE": [-0.11, 0.0, 13.0, 13.1, 13.1], "log10_prefactor": 18.8}]}]}, "competing_reactions": {"fastest_steps_of_each_reactant_and_ligand": {"Ir(MeCp)(cod)*": [{"step": "Ir(MeCp)(cod)* → Ir(cyclo[CCH2CH2CHCHCH2CH2CH])(MeCp)* + H*", "values": "as above"}, {"step": "Ir(MeCp)(cod)* → Ir(cyclo[C(CH2)CHCHCHCH])(cod)* + H*", "rev-vdW-DF2": [-2.85, 0.61, 6.8, 7.9, 8.7], "r²SCAN+rVV10": [-3.22, 0.57, 7.2, 8.2, 8.9], "optB88-vdW": [-2.68, 0.7, 5.8, 7.1, 8.0], "RPBE": [-1.47, 0.61, 6.7, 7.9, 8.6], "bonds_at_the_saddle": "C–H 1.43 Å", "log10_prefactor": 13.2}, {"step": "Ir(MeCp)(cod)* → Ir(MeCp)(cod)(g)", "rev-vdW-DF2": [1.29, 1.29, 4.1, 6.5, 8.2], "r²SCAN+rVV10": [1.65, 1.65, 0.3, 3.4, 5.6], "optB88-vdW": [1.37, 1.37, 3.3, 5.9, 7.6], "RPBE": [-0.44, 0.0, 13.0, 13.1, 13.1], "log10_prefactor": 17.9}], "CH3CH2OH*": [{"step": "CH3CH2OH* → CH3CH2OH(g)", "rev-vdW-DF2": [0.79, 0.79, 8.8, 10.1, 11.0], "r²SCAN+rVV10": [1.0, 1.0, 6.5, 8.3, 9.4], "optB88-vdW": [0.83, 0.83, 8.4, 9.8, 10.7], "RPBE": [-0.04, 0.0, 13.0, 13.1, 13.1], "log10_prefactor": 17.0}, {"step": "CH3CH2OH* → CH3CHOH* + H*", "rev-vdW-DF2": [-0.24, 0.66, 7.6, 8.6, 9.4], "r²SCAN+rVV10": [-0.35, 0.7, 7.2, 8.3, 9.1], "optB88-vdW": [-0.18, 0.75, 6.7, 7.9, 8.7], "RPBE": [0.0, 0.69, 7.4, 8.5, 9.2], "bonds_at_the_saddle": "C–H 1.60 Å", "log10_prefactor": 14.5}, {"step": "CH3CH2OH* → CH3CH2O* + H*", "values": "as above"}], "(MeCp)*": [{"step": "(MeCp)* → cyclo[C(CH2)CHCHCHCH]* + H*", "rev-vdW-DF2": [-0.49, 0.51, 9.1, 9.9, 10.4], "r²SCAN+rVV10": [-0.62, 0.43, 9.9, 10.5, 11.0], "optB88-vdW": [-0.43, 0.61, 8.0, 9.0, 9.6], "RPBE": [-0.32, 0.66, 7.5, 8.5, 9.3], "bonds_at_the_saddle": "C–H 1.38 Å", "log10_prefactor": 14.3}], "cod*": [{"step": "cod* → cyclo[CCH2CH2CHCHCH2CH2CH]* + H*", "rev-vdW-DF2": [-0.43, 0.13, 12.6, 12.6, 12.6], "r²SCAN+rVV10": [-0.46, 0.09, 13.0, 12.9, 12.9], "optB88-vdW": [-0.35, 0.25, 11.3, 11.5, 11.7], "RPBE": [-0.35, 0.22, 11.5, 11.8, 11.9], "bonds_at_the_saddle": "C–H 1.46 Å", "log10_prefactor": 13.7}, {"step": "cod* → cod(g)", "rev-vdW-DF2": [2.07, 2.07, -2.9, 0.9, 3.6], "r²SCAN+rVV10": [2.54, 2.54, -7.9, -3.2, 0.1], "optB88-vdW": [1.95, 1.95, -1.6, 2.0, 4.5], "RPBE": [-0.05, 0.0, 13.0, 13.1, 13.1], "log10_prefactor": 19.2}]}, "the_precursor_alone": {"about": "One dose and purge of the precursor on the clean face at 400 °C, in rev-vdW-DF2's simulation.", "gases_given_off_less_taken_up_per_nm2": {"H2(g)": 7.5, "Ir(MeCp)(cod)(g)": -1.3, "cyclo[C(CH2)CHCHCHCH](g)": 0.049}, "left_on_each_nm2": {"CCHCHC*": 2.9, "CCHCHCHC*": 1.3}, "one_of_its_routes": "Ir(MeCp)(cod)(g) → Ir(s) + CCHCHCHC* + 9/4 CCHCHC* + 23/4 H2(g)", "steps": [{"step": "Ir(MeCp)(cod)(g) → Ir(MeCp)(cod)*", "values": "as above"}, {"step": "Ir(MeCp)(cod)* → Ir(cyclo[CCH2CH2CHCHCH2CH2CH])(MeCp)* + H*", "values": "as above"}, {"step": "Ir(cyclo[CCH2CH2CHCHCH2CH2CH])(MeCp)* → Ir(MeCp)* + cyclo[CCH2CH2CHCHCH2CH2CH]*", "values": "as above"}, {"step": "cyclo[CCH2CH2CHCHCH2CH2CH]* → cyclo[CCH2CH2CHCCH2CH2CH]* + H*", "values": "as above"}, {"step": "cyclo[CCH2CH2CHCCH2CH2CH]* → cyclo[CCH2CH2CHCCHCH2CH]* + H*", "values": "as above"}, {"step": "cyclo[CCH2CH2CHCCHCH2CH]* → cyclo[CCCH2CH2CCHCH2CH]* + H*", "values": "as above"}, {"step": "cyclo[CCCH2CH2CCHCH2CH]* → cyclo[CCCH2CH2CCCH2CH]* + H*", "values": "as above"}, {"step": "cyclo[CCCH2CH2CCCH2CH]* → CCH2CH2CCCH2CHC*", "values": "as above"}, {"step": "CCH2CH2CCCH2CHC* → CCH2CH2CCCHCHC* + H*", "values": "as above"}, {"step": "CCH2CH2CCCHCHC* → CCH2CH2C* + CCHCHC*", "values": "as above"}, {"step": "Ir(MeCp)* → Ir(cyclo[C(CH2)CHCHCHCH])* + H*", "values": "as above"}, {"step": "Ir(cyclo[C(CH2)CHCHCHCH])* → Ir* + cyclo[C(CH2)CHCHCHCH]*", "values": "as above"}, {"step": "cyclo[C(CH2)CHCHCHCH]* → cyclo[C(CH)CHCHCHCH]* + H*", "values": "as above"}, {"step": "cyclo[C(CH)CHCHCHCH]* → cyclo[C(C)CHCHCHCH]* + H*", "values": "as above"}, {"step": "cyclo[C(C)CHCHCHCH]* → cyclo[C(C)CCHCHCH]* + H*", "values": "as above"}, {"step": "cyclo[C(C)CCHCHCH]* → CCHCHCHCC*", "values": "as above"}, {"step": "CCHCHCHCC* → CCHCHCHC* + C*", "values": "as above"}, {"step": "CCH2CH2C* → CCH2CHC* + H*", "values": "as above"}, {"step": "CCH2CHC* → CCHCHC* + H*", "values": "as above"}, {"step": "C* + H* → CH*", "times": "1/2", "values": "as above"}, {"step": "CH* + C* → CHC*", "times": "1/4", "rev-vdW-DF2": [0.72, 1.44, -2.3, 0.4, 2.3], "r²SCAN+rVV10": [0.79, 1.53, -3.2, -0.4, 1.6], "optB88-vdW": [0.68, 1.41, -2.0, 0.6, 2.5], "RPBE": [0.65, 1.41, -2.0, 0.7, 2.5], "bonds_at_the_saddle": "C–C 2.29 Å", "log10_prefactor": 13.0}, {"step": "CHC* + CH* → CHCHC*", "times": "1/4", "rev-vdW-DF2": [0.0, 1.27, -0.5, 1.8, 3.4], "r²SCAN+rVV10": [0.08, 1.4, -1.9, 0.7, 2.5], "optB88-vdW": [-0.05, 1.25, -0.3, 2.0, 3.6], "RPBE": [-0.01, 1.27, -0.6, 1.8, 3.4], "bonds_at_the_saddle": "C–C 2.00 Å", "log10_prefactor": 13.0}, {"step": "CHCHC* + C* → CCHCHC*", "times": "1/4", "rev-vdW-DF2": [-0.53, 1.12, 1.2, 3.2, 4.7], "r²SCAN+rVV10": [-0.42, 1.27, -0.4, 1.9, 3.6], "optB88-vdW": [-0.54, 1.12, 1.2, 3.3, 4.7], "RPBE": [-0.57, 1.12, 1.2, 3.3, 4.7], "bonds_at_the_saddle": "C–C 2.13 Å", "log10_prefactor": 13.1}, {"step": "2 H* → H2*", "times": "23/4", "rev-vdW-DF2": [0.96, 1.01, 4.0, 6.0, 7.3], "r²SCAN+rVV10": [1.18, 1.19, 2.2, 4.4, 6.0], "optB88-vdW": [0.88, 0.95, 4.7, 6.5, 7.8], "RPBE": [0.77, 0.93, 4.9, 6.7, 7.9], "bonds_at_the_saddle": "H–H 0.76 Å", "log10_prefactor": 14.9}, {"step": "H2* → H2(g)", "times": "23/4", "rev-vdW-DF2": [0.05, 0.05, 11.1, 11.0, 11.0], "r²SCAN+rVV10": [0.06, 0.06, 11.0, 10.9, 10.9], "optB88-vdW": [0.06, 0.06, 11.0, 10.9, 10.9], "RPBE": [-0.02, 0.0, 11.8, 11.6, 11.5], "log10_prefactor": 11.4}, {"step": "Ir* → Ir(s)", "values": "as above"}]}, "by_thermodynamics": {"about": "Each reactant's most favourable overall reaction by itself or with the film, whatever its rate, among the calculated solids and this network's gases, by rev-vdW-DF2's free energy at 300 °C.", "Ir(MeCp)(cod)": {"reaction": "Ir(MeCp)(cod)(g) → Ir(s) + 37/4 C(s) + 19/4 CH4(g)", "electronic energy, and free energy at 200, 300 and 400 °C with each gas at 1 bar, in eV": {"rev-vdW-DF2": [-5.68, -8.34, -8.84, -9.31], "r²SCAN+rVV10": [-5.86, -8.53, -9.02, -9.5], "optB88-vdW": [-5.87, -8.53, -9.03, -9.5], "RPBE": [-5.0, -7.67, -8.16, -8.64]}, "agreement": "The functionals agree on the sign at 300 °C, where they differ by up to 0.87 eV, or 10% of its mean size."}, "CH3CH2OH": {"reaction": "CH3CH2OH(g) → 1/2 CO2(g) + 3/2 CH4(g)", "electronic energy, and free energy at 200, 300 and 400 °C with each gas at 1 bar, in eV": {"rev-vdW-DF2": [-0.68, -1.36, -1.48, -1.6], "r²SCAN+rVV10": [-0.68, -1.36, -1.48, -1.6], "optB88-vdW": [-0.71, -1.4, -1.52, -1.63], "RPBE": [-0.92, -1.61, -1.72, -1.84]}, "agreement": "The functionals agree on the sign at 300 °C, where they differ by up to 0.24 eV, or 15% of its mean size."}}, "decomposition_in_the_gas": {"method": "Single points in Gaussian bases in our DFT code, on PBE0-D3(BJ) structures, for the single steps that a search with the learned potential OrbMol-v2 found likeliest. Saddles have transition-state theory's rates, and bonds that break without one a ceiling, from rejoining at every collision. The rates are for 10 Pa of the vapour in 100 Pa of N2, and are forward ones alone, so less is lost where the products rejoin. Surfaces, chains and routes of several steps aren't counted, and can be far faster. Against 5 measured rates of silanes' and aluminium alkyls' eliminations at high pressure, the rates were off by a mean factor of 18.1 in ωB97M-V, 19.8 in PBE0-D3(BJ) and 86.0 in r²SCAN-D4. As free-energy barriers, in ωB97M-V, 8 differences between them of over 0.2 eV (0.68 on average) were 29% off, and 100% had the right sign. So ωB97M-V missed our pass mark (tenfold, with differences under 50% off and 85% right in sign). No transition metal's rate was checked, nor the slowing at low pressure. These rates aren't in the simulation.", "Ir(MeCp)(cod)": {"fastest_at_400_°C": "Ir(MeCp)(cod) → Ir(cyclo[CH2CH2CHCHCH2CHCHCH])(MeCp) + H", "doubts": ["A cyclic diene can pass its hydrogens to the metal and on to another ligand, or lose them as H2, in several steps, which the total lacks."], "log10 of a ceiling on the calculated channels' forward rate per second at 200, 300 and 400 °C": {"ωB97M-V": [-23.8, -17.2, -12.4], "PBE0-D3(BJ)": [-21.4, -15.3, -10.9], "r²SCAN-D4": [-20.0, -14.2, -10.0], "ωB97M(2)": [-23.6, -16.8, -12.2]}}, "CH3CH2OH": {"fastest_at_400_°C": "CH3CH2OH → C2H4 + H2O", "log10 of the calculated channels' forward rate per second at 200, 300 and 400 °C": {"ωB97M-V": [-16.4, -11.2, -7.5], "PBE0-D3(BJ)": [-16.1, -10.9, -7.2], "r²SCAN-D4": [-14.7, -9.7, -6.2], "ωB97M(2)": [-16.9, -11.6, -7.8], "CCSD(T)": [-17.1, -11.8, -7.9]}}}}, "simulated_growth": {"about": "Simulated every 25 °C. Growth is the metal's atoms a nm² in the last cycle, and counts from 0.15. It's unlimited, as in chemical vapour deposition, if it's over 30 or if a dose of the precursor by itself still deposits over a quarter as much after 200 to 1,900 s of it, on the shared steps, which lack any traps or routes that this cycle's add. That deposit may then still be changing, by tenfold or more. What one reactant deposits otherwise is named at about that share, and etching is a net loss of the metal. Such rates assume an endless supply of gas. Self-limited growth needn't be saturated, since the cycle may clear the residues that stop a reactant by itself. A window is where growth is self-limited, the metal's share of the deposit is within 9 at.% of the film's, the precursor doesn't go on depositing with its residues, and no foreign solid is named. One is named only if it's favoured at the end of every dose (in unlimited growth, of the precursor's), among the elements and the incomplete set of compounds, nearly all binary, that were calculated. The face also has to hold over one atom a nm² of each of its foreign elements, even if only in whole ligands, so a solid may be favoured within a window too. Of several, the one that gains most for each of its atoms is named, though another may be more stable. All four functionals put every checked deposition from a halide, a carbonyl or RuO4 too far uphill, by about half of its enthalpy's mean size, so a lack of growth, or etching, may be false even where they agree.", "doubt": "The precursor's carbon has no sink in the model's main runs, so any that stays shuts the face, and limits the growth by assumption. A lack of deposition by the precursor alone, or a window's upper end, is therefore no sign that it's stable. In the other limit, if its carbon can also become graphite with no barrier, which may be too easy, the precursor alone first goes on depositing at 400 °C in rev-vdW-DF2. Only bare C atoms and chains become graphite, so any other fragments can jam the face, and delay that by over 100 K.", "rev-vdW-DF2": {"outcomes": {"50 to 650 °C": "no growth of Ir, with solid C favoured"}, "°C": [100, 150, 200, 250, 300, 350, 400], "Ir in a cycle": [0, 0, 0, 0, 0, 0, 0], "Ir from the precursor alone, with no sink for its carbon": [0, 0, 0, 0.013, 0, 0, 0], "Ir from the precursor alone, if its residues can form solids, and its carbon graphite, with no barrier": [0, 0, 0, 0.013, 0, 0, 0.7], "C left in broken ligands by its first dose": [12, 12, 12, 12, 15, 18, 18], "at_400_°C_where_the_cycles_give_no_growth": {"left_on_each_nm2": {"CCHCHC*": 3.0, "CCHCHCHC*": 1.3}}}, "r²SCAN+rVV10": {"outcomes": {"50 to 650 °C": "no growth of Ir, with solid C favoured"}, "°C": [100, 150, 200, 250, 300, 350, 400], "Ir in a cycle": [0, 0, 0, 0, 0, 0, 0], "Ir from the precursor alone, with no sink for its carbon": [0, 0, 0, 0, 0, 0, 0], "Ir from the precursor alone, if its residues can form solids, and its carbon graphite, with no barrier": [0, 0, 0, 0.005, 0, 0, 0.67], "C left in broken ligands by its first dose": [12, 12, 12, 12, 13, 18, 18], "at_400_°C_where_the_cycles_give_no_growth": {"left_on_each_nm2": {"CCHCHC*": 2.9, "CCHCHCHC*": 1.3}, "most_limiting_step": "None was found within a few cycles, but making C2H2* → C2H2(g) ten times faster both ways helps later. Over the last 20 of 200 more cycles the mean growth is 2.7e-07 with that haste, and 2.6e-08 without. No other step was followed so long."}}, "optB88-vdW": {"outcomes": {"50 to 650 °C": "no growth of Ir, with solid C favoured"}, "°C": [100, 150, 200, 250, 300, 350, 400], "Ir in a cycle": [0, 0, 0, 0, 0, 0, 0], "Ir from the precursor alone, with no sink for its carbon": [0, 0, 0, 0.015, 0, 0, 0], "Ir from the precursor alone, if its residues can form solids, and its carbon graphite, with no barrier": [0, 0, 0, 0.017, 0, 0, 0], "C left in broken ligands by its first dose": [12, 12, 12, 13, 19, 20, 20], "at_400_°C_where_the_cycles_give_no_growth": {"left_on_each_nm2": {"CCHCHC*": 2.3, "CCHCHCHC*": 1.4, "CCH2CH2CCCHCHC*": 0.43}}}, "RPBE": {"outcomes": {"50 to 325 °C": "no growth of Ir", "350 to 650 °C": "no growth of Ir, with solid C favoured"}, "°C": [100, 150, 200, 250, 300, 350, 400], "Ir in a cycle": [0, 0, 0, 0, 0, 0, 0], "Ir from the precursor alone, with no sink for its carbon": [0, 0, 0, 0, 0, 0, 0], "Ir from the precursor alone, if its residues can form solids, and its carbon graphite, with no barrier": [0, 0, 0, 0, 0, 0, 0], "C left in broken ligands by its first dose": [0, 0, 0, 0, 0, 0, 0], "at_400_°C_where_the_cycles_give_no_growth": {"left_on_each_nm2": {"C*": 1.4}, "most_limiting_step": "The face is still slowly filling with C, of which the doses remove less than they bring."}}, "rev-vdW-DF2, if every adsorbate crowds every other": {"50 to 650 °C": "no growth of Ir, with solid C favoured"}}, "one_simulated_cycle": {"about": "Cycle 100 of rev-vdW-DF2's simulation at 400 °C, on each nm². Only the largest amounts are given.", "doses": [{"dose": "Ir(MeCp)(cod)", "gases_given_off_less_taken_up": {}, "left_after_its_purge": {"CCHCHC*": 3.0, "CCHCHCHC*": 1.3}}, {"dose": "CH3CH2OH", "gases_given_off_less_taken_up": {}, "left_after_its_purge": {"CCHCHC*": 3.0, "CCHCHCHC*": 1.3}}]}, "simulated_window_up_to_400_°C": {"rev-vdW-DF2": "none", "r²SCAN+rVV10": "none", "optB88-vdW": "none", "RPBE": "none", "agreement": "No functional has one.", "rev-vdW-DF2, if every adsorbate crowds every other": "none"}}